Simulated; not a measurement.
{"material": "Co(0001) on CaF₂(110) (fluorite structure)", "family": "metal films on oxides and halides", "design": {"metal": "Co(0001)", "substrate": "CaF2(110)"}, "interface": "Co(0001) on CaF₂(110) (fluorite structure)", "metal_structure": "hcp", "model": "A clean film on a clean face, at 0 K. It is strained to a common cell with at least six of its atoms to a layer, and never to a smaller one or a multiple of that, even where the two lattices match, so it usually meets the face at many different sites. The work of adhesion is the work to part them, or twice the metal's surface energy if that is less. The contact angle follows from it by the Young–Dupré equation.", "method": "r²SCAN+rVV10 with PAW at 450 eV, in the DFT code. The learned potential PET-MAD searched for the face's reconstruction and the film's placing, and DFT relaxed the lowest that it found, with the ceramic's lower half held and the film's outer layers rigid. There is no dipole correction. Each material's crystal and surface energy, and an insulator's band edges, were calculated once beforehand, and aren't among this design's timed runs.", "check_against_measurements": {"summary": "The work of adhesion was compared with published wetting, mostly read at second hand (Harding 1970, Ogino 1973, Li 1992, Gladkikh 2015, and others). Nearly all is of liquid drops, whose works were divided by 0.78, the median ratio of the liquids' measured tensions to the calculated surface energies. On 46 pairs, changes were 0.73 J/m² off, against 0.84 for predicting none, but changes of substrate alone were no better than predicting none, and Fe, Co and Ni on silica came out about 1 J/m² too low. So the least change is supported only for a change of metal. A single contact angle, fitted to all pairs, does better, at 0.60. Pairs that reacted in the laboratory were left out, though some are allowed here, such as Ti on MgO. The angle was not scored, and the height and the barrier are unchecked. Three pairs that were found later, on Y₂O₃ and BaTiO₃, were missed by 0.4 to 0.6 J/m², and leave those figures nearly as they are. Only 16 of the listed crystals were compared, so the rest are unchecked, as are films of Sb, Bi and compounds.", "properties": {"work of adhesion": {"bar": "missed, with an error in a change of 0.73 J/m² where at most 0.45 was allowed, and 73% of signs right where 80% were needed", "least_change_taken_as_resolved": "0.8 J/m²"}}, "failed": {"a work of adhesion's change between two substrates": "an error in a change of 0.68 J/m², against a bar of 0.45 and 0.60 for predicting no change"}}, "warnings": ["The pair was screened for reactions by a potential with no spin, which can miss this metal's."], "work_of_adhesion_J_per_m2": 0.53, "work_to_part_J_per_m2": 0.53, "work_to_part_before_sides_relax_J_per_m2": 0.73, "work_to_part_by_PET_MAD_J_per_m2": 0.51, "given_back_as_sides_relax_J_per_m2": {"film": 0.12, "ceramic": 0.08}, "contact_angle_degrees": 142, "metal_surface_energy_J_per_m2": 2.55, "ceramic_surface_energy_mean_of_both_faces_J_per_m2": 0.86, "first_layer_above_highest_ceramic_atom_angstrom": 2.38, "first_layer_to_nearest_ceramic_atom": {"Co–F": {"least_angstrom": 2.11, "mean_angstrom": 3.04, "film_atoms": 16, "film_atoms_near_the_least": 2, "near_means_within_angstrom": 0.35}, "Co–Ca": {"least_angstrom": 3.07, "mean_angstrom": 3.44, "film_atoms": 16, "film_atoms_near_the_least": 9, "near_means_within_angstrom": 0.35}}, "in_the_top_angstrom_of_a_cell_of_the_bare_face": "2 F and 1 Ca", "area_angstrom2": 83.0, "film_principal_strains": [0.0203, -0.0338], "angle_as_laid_between_film_shortest_in_plane_bond_and_face_shortest_repeat_degrees": 15.8, "k_mesh": [4, 2, 1], "electron_barrier_with_HSE06_edges_eV": 4.36, "ceramic_HSE06_gap_on_its_mesh_eV": 9.53, "barrier_range_over_the_middle_atoms_eV": 0.61, "barrier_definition": "The bulk's HSE06 conduction edge, lined up on the electrostatic potential at the slab's middle atoms, less the slab's r²SCAN+rVV10 Fermi level. The range is the span of those atoms' line-ups. That span is between single sites of a thin, relaxed slab, and isn't the mean's error. In 173 test designs the innermost atoms alone moved the mean by at most about 0.25 eV.", "bulk_HSE06_and_r2SCAN_edges_seconds_on_16_CPUs": 4, "structure_relaxed_by_PET_MAD": {"cell_angstrom": [[3.83, 5.416, 0.0], [-11.489, 5.416, 0.0], [0.0, 0.0, 27.333]], "elements": ["F", "F", "F", "F", "F", "F", "F", "F", "Ca", "Ca", "Ca", "Ca", "F", "F", "F", "F", "F", "F", "F", "F", "Ca", "Ca", "Ca", "Ca", "F", "F", "F", "F", "F", "F", "F", "F", "Ca", "Ca", "Ca", "Ca", "F", "F", "F", "F", "F", "F", "F", "F", "Ca", "Ca", "Ca", "Ca", "F", "F", "F", "F", "F", "F", "F", "F", "Ca", "Ca", "Ca", "Ca", "Co", "Co", "Co", "Co", "Co", "Co", "Co", "Co", "Co", "Co", "Co", "Co", "Co", "Co", "Co", "Co", "Co", "Co", "Co", "Co", "Co", "Co", "Co", "Co", "Co", "Co", "Co", "Co", "Co", "Co", "Co", "Co", "Co", "Co", "Co", "Co", "Co", "Co", "Co", "Co", "Co", "Co", "Co", "Co", "Co", "Co", "Co", "Co", "Co", "Co", "Co", "Co", "Co", "Co", "Co", "Co", "Co", "Co", "Co", "Co", "Co", "Co", "Co", "Co"], "positions_angstrom": [[-5.745, 9.543, 5.501], [-5.745, 4.127, 5.501], [1.915, 4.127, 5.501], [-1.915, 4.127, 5.501], [-5.745, 6.711, 5.5], [-1.915, 6.711, 5.5], [-9.575, 6.711, 5.5], [-1.915, 1.294, 5.5], [-7.66, 5.419, 5.657], [-3.83, 5.419, 5.657], [-0.0, 0.002, 5.657], [-0.0, 5.419, 5.657], [-7.66, 6.778, 7.443], [-3.83, 6.778, 7.443], [-0.0, 1.362, 7.443], [-0.0, 6.778, 7.443], [-7.66, 9.474, 7.443], [-7.66, 4.058, 7.443], [-0.0, 4.058, 7.443], [-3.83, 4.058, 7.443], [-5.745, 8.126, 7.361], [-5.745, 2.71, 7.361], [1.915, 2.71, 7.361], [-1.915, 2.71, 7.361], [-5.745, 9.478, 9.341], [-5.745, 4.062, 9.341], [1.915, 4.062, 9.341], [-1.915, 4.062, 9.341], [-5.745, 6.77, 9.341], [-1.915, 6.77, 9.341], [-9.574, 6.77, 9.341], [-1.915, 1.354, 9.341], [-7.66, 5.416, 9.342], [-3.83, 5.416, 9.342], [0.0, 0.0, 9.342], [0.0, 5.416, 9.342], [-7.681, 6.777, 11.259], [-3.797, 6.771, 11.233], [-0.127, 1.357, 11.371], [0.093, 6.769, 11.334], [-7.64, 9.474, 11.264], [-7.53, 4.063, 11.377], [-0.035, 4.071, 11.243], [-3.914, 4.068, 11.337], [-5.735, 8.124, 11.299], [-5.728, 2.65, 11.231], [1.901, 2.712, 11.298], [-1.926, 2.769, 11.246], [-5.714, 9.499, 13.198], [-5.618, 4.216, 13.874], [1.887, 4.144, 13.116], [-1.922, 4.053, 13.184], [-5.723, 6.68, 13.097], [-1.9, 6.793, 13.16], [-9.602, 6.738, 13.178], [-1.981, 1.221, 13.842], [-7.694, 5.488, 13.148], [-3.781, 5.48, 13.139], [0.035, -0.068, 13.153], [-0.038, 5.371, 13.147], [-5.702, 10.873, 16.005], [-6.424, 8.507, 15.971], [-3.329, 11.537, 16.058], [-7.348, 12.566, 16.006], [-8.089, 10.167, 16.065], [-4.958, 13.229, 15.977], [-9.724, 11.915, 15.793], [-10.468, 9.504, 15.982], [-11.452, 13.555, 16.002], [-12.177, 11.193, 16.058], [-9.018, 14.301, 15.958], [-13.124, 15.268, 15.807], [-13.846, 12.864, 15.958], [-10.71, 15.95, 16.054], [-15.539, 14.576, 16.014], [-16.224, 12.23, 15.996], [-5.988, 12.253, 17.883], [-6.698, 9.885, 17.892], [-3.586, 12.948, 17.881], [-7.667, 13.967, 17.867], [-8.398, 11.592, 17.866], [-9.111, 9.189, 17.904], [-10.056, 13.262, 17.847], [-10.734, 10.922, 17.843], [-11.764, 14.945, 17.861], [-12.456, 12.601, 17.899], [-9.34, 15.623, 17.91], [-13.396, 16.63, 17.865], [-14.114, 14.294, 17.843], [-14.844, 11.933, 17.874], [-4.317, 10.558, 17.897], [-16.528, 13.602, 17.893], [-5.683, 10.881, 19.83], [-6.401, 8.511, 19.83], [-3.289, 11.558, 19.83], [-7.359, 12.573, 19.83], [-8.077, 10.204, 19.83], [-4.965, 13.25, 19.83], [-9.752, 11.896, 19.83], [-10.47, 9.527, 19.83], [-11.428, 13.589, 19.83], [-12.146, 11.219, 19.83], [-9.034, 14.266, 19.83], [-13.103, 15.281, 19.83], [-13.821, 12.912, 19.83], [-10.71, 15.958, 19.83], [-15.497, 14.604, 19.83], [-16.215, 12.235, 19.83], [-6.002, 12.235, 21.833], [-6.72, 9.865, 21.833], [-3.608, 12.912, 21.833], [-7.678, 13.927, 21.833], [-8.396, 11.558, 21.833], [-9.114, 9.188, 21.833], [-10.071, 13.25, 21.833], [-10.789, 10.881, 21.833], [-11.747, 14.943, 21.833], [-12.465, 12.573, 21.833], [-9.353, 15.62, 21.833], [-13.422, 16.635, 21.833], [-14.14, 14.266, 21.833], [-14.859, 11.896, 21.833], [-4.327, 10.542, 21.833], [-16.534, 13.589, 21.833]]}, "structure_relaxed_by_DFT": {"cell_angstrom": [[3.83, 5.416, 0.0], [-11.489, 5.416, 0.0], [0.0, 0.0, 27.333]], "elements": ["F", "F", "F", "F", "F", "F", "F", "F", "Ca", "Ca", "Ca", "Ca", "F", "F", "F", "F", "F", "F", "F", "F", "Ca", "Ca", "Ca", "Ca", "F", "F", "F", "F", "F", "F", "F", "F", "Ca", "Ca", "Ca", "Ca", "F", "F", "F", "F", "F", "F", "F", "F", "Ca", "Ca", "Ca", "Ca", "F", "F", "F", "F", "F", "F", "F", "F", "Ca", "Ca", "Ca", "Ca", "Co", "Co", "Co", "Co", "Co", "Co", "Co", "Co", "Co", "Co", "Co", "Co", "Co", "Co", "Co", "Co", "Co", "Co", "Co", "Co", "Co", "Co", "Co", "Co", "Co", "Co", "Co", "Co", "Co", "Co", "Co", "Co", "Co", "Co", "Co", "Co", "Co", "Co", "Co", "Co", "Co", "Co", "Co", "Co", "Co", "Co", "Co", "Co", "Co", "Co", "Co", "Co", "Co", "Co", "Co", "Co", "Co", "Co", "Co", "Co", "Co", "Co", "Co", "Co"], "positions_angstrom": [[-5.745, 9.543, 5.501], [-5.745, 4.127, 5.501], [1.915, 4.127, 5.501], [-1.915, 4.127, 5.501], [-5.745, 6.711, 5.5], [-1.915, 6.711, 5.5], [-9.575, 6.711, 5.5], [-1.915, 1.294, 5.5], [-7.66, 5.419, 5.657], [-3.83, 5.419, 5.657], [-0.0, 0.002, 5.657], [-0.0, 5.419, 5.657], [-7.66, 6.778, 7.443], [-3.83, 6.778, 7.443], [-0.0, 1.362, 7.443], [-0.0, 6.778, 7.443], [-7.66, 9.474, 7.443], [-7.66, 4.058, 7.443], [-0.0, 4.058, 7.443], [-3.83, 4.058, 7.443], [-5.745, 8.126, 7.361], [-5.745, 2.71, 7.361], [1.915, 2.71, 7.361], [-1.915, 2.71, 7.361], [-5.745, 9.478, 9.341], [-5.745, 4.062, 9.341], [1.915, 4.062, 9.341], [-1.915, 4.062, 9.341], [-5.745, 6.77, 9.341], [-1.915, 6.77, 9.341], [-9.574, 6.77, 9.341], [-1.915, 1.354, 9.341], [-7.66, 5.416, 9.342], [-3.83, 5.416, 9.342], [0.0, 0.0, 9.342], [0.0, 5.416, 9.342], [-7.672, 6.787, 11.219], [-3.793, 6.79, 11.206], [-0.083, 1.352, 11.293], [0.056, 6.772, 11.276], [-7.646, 9.466, 11.221], [-7.566, 4.07, 11.295], [-0.031, 4.05, 11.212], [-3.882, 4.067, 11.28], [-5.73, 8.13, 11.282], [-5.728, 2.693, 11.286], [1.905, 2.708, 11.285], [-1.924, 2.727, 11.294], [-5.716, 9.524, 13.122], [-5.678, 4.142, 13.556], [1.894, 4.153, 13.06], [-1.919, 4.087, 13.146], [-5.718, 6.693, 13.051], [-1.9, 6.764, 13.142], [-9.591, 6.73, 13.128], [-1.959, 1.302, 13.532], [-7.673, 5.472, 13.065], [-3.79, 5.472, 13.059], [0.028, -0.048, 13.066], [-0.029, 5.377, 13.06], [-5.695, 10.883, 15.973], [-6.426, 8.507, 15.931], [-3.295, 11.529, 16.039], [-7.35, 12.592, 15.988], [-8.091, 10.218, 16.044], [-4.963, 13.251, 15.94], [-9.73, 11.929, 15.628], [-10.445, 9.543, 15.948], [-11.455, 13.578, 15.988], [-12.138, 11.232, 16.04], [-9.03, 14.329, 15.893], [-13.143, 15.246, 15.644], [-13.849, 12.854, 15.907], [-10.738, 15.932, 16.04], [-15.539, 14.583, 15.983], [-16.26, 12.217, 15.956], [-5.975, 12.274, 17.898], [-6.689, 9.904, 17.914], [-3.576, 12.957, 17.906], [-7.65, 13.991, 17.887], [-8.386, 11.617, 17.884], [-9.095, 9.206, 17.914], [-10.028, 13.285, 17.823], [-10.719, 10.949, 17.869], [-11.747, 14.978, 17.898], [-12.449, 12.613, 17.924], [-9.324, 15.648, 17.935], [-13.378, 16.648, 17.886], [-14.092, 14.318, 17.809], [-14.825, 11.955, 17.908], [-4.307, 10.57, 17.931], [-16.517, 13.615, 17.9], [-5.698, 10.868, 19.955], [-6.416, 8.498, 19.955], [-3.304, 11.545, 19.955], [-7.374, 12.56, 19.955], [-8.092, 10.191, 19.955], [-4.98, 13.237, 19.955], [-9.767, 11.883, 19.955], [-10.485, 9.514, 19.955], [-11.443, 13.576, 19.955], [-12.161, 11.206, 19.955], [-9.049, 14.253, 19.955], [-13.118, 15.268, 19.955], [-13.836, 12.899, 19.955], [-10.725, 15.946, 19.955], [-15.512, 14.592, 19.955], [-16.23, 12.222, 19.955], [-6.017, 12.222, 21.959], [-6.735, 9.852, 21.959], [-3.624, 12.899, 21.959], [-7.693, 13.914, 21.959], [-8.411, 11.545, 21.959], [-9.129, 9.175, 21.959], [-10.086, 13.238, 21.959], [-10.804, 10.868, 21.959], [-11.762, 14.93, 21.959], [-12.48, 12.56, 21.959], [-9.368, 15.607, 21.959], [-13.437, 16.623, 21.959], [-14.156, 14.253, 21.959], [-14.874, 11.883, 21.959], [-4.342, 10.529, 21.959], [-16.549, 13.576, 21.959]]}, "notes_on_the_results": {"warnings": ["The ceramic's top, from which the height is taken, is at its highest F, and 0.38 Å above the bare face's. Of the atoms in its outer 1 Å, 2 of 8 F have risen by 0.35 to 0.38 Å and 2 of 8 F have sunk by 0.12 to 0.13 Å. The rest have kept their heights within 0.1 Å."]}, "run_times": ["search of a film's placings with PET-MAD (124 atoms): 71 s on 16 vCPUs (Intel Xeon).", "r²SCAN+rVV10 relaxation of a slab (124 atoms): 462 s on 60 vCPUs (AMD EPYC).", "r²SCAN+rVV10 relaxation of a slab, 4 runs (60 to 64 atoms): 27 to 1,544 s each on 16 vCPUs (AMD EPYC, Intel Xeon).", "r²SCAN+rVV10 levels of a slab (124 atoms): 86 s on 60 vCPUs (AMD EPYC)."]}